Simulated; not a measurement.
{"formula": "BaSrAuGe3", "space_group": "Fmmm", "property": "Mössbauer parameters", "of": {"nucleus": "197Au"}, "method": {"name": "r²SCAN", "program": "dft", "known_error": "Those of linear gold(I) were 11 to 38% too small, and those of square-planar gold(III) up to 1.9 mm/s off, most of all where the measured one is near zero."}, "notes": ["Spin–orbit coupling is left out, which can move the gradients at and beside Au. In our tests it moved some heavy elements' by next to nothing, and Bi's in Bi₂Se₃ by over half.", "The line was fitted to shifts from −1.47 to +2.45 mm/s, so one outside that range may be further off."], "values": {"sites": {"Au": {"isomer_shift_mm_per_s": null, "quadrupole_splitting_mm_per_s": 3.21, "Vzz_1e21_V_per_m2": 30.3, "asymmetry": 0.05, "Vzz_axis": "along b"}}}, "structure": {"cell": {"a": 8.753, "b": 9.65, "c": 15.089}, "sites": [["Ba", "8h", 0, 0.2479, 0], ["Sr", "8f", 0.25, 0.25, 0.25], ["Au", "8i", 0, 0, 0.3313], ["Ge", "8i", 0, 0, 0.1655], ["Ge", "16n", 0.2487, 0, 0.0838]], "relaxed_in": "r²SCAN", "starting_structure": "a calculated one from the Open Quantum Materials Database"}, "ground_state": {"method": "r²SCAN", "program": "dft", "energy_above_hull_meV_per_atom": 3, "magnetic_order": "none"}, "notes_on_the_results": {"notes": ["The parameters are for atoms at rest. Velocities are for the γ ray of 77.3 keV. The splitting has the sign of eQVzz, for the ground level's tabulated quadrupole moment Q of +547 mb (Stone, IAEA, INDC(NDS)-0833, 2021).", "At Au the isomer shift comes out as +3.50 mm/s.", "By Löwdin's projections in the DFT code, Au's d orbitals hold 9.61 electrons, and dxy + dx²−y² − (dxz + dyz)/2 − dz² is −0.06, with z along the axis of Vzz. These counts move charge from anions to cations, so they compare only between sites with like neighbours, and to about 0.03 electron. A positive imbalance makes Vzz more positive, but uneven p orbitals, which aren't counted, often outweigh it.", "The isomer shift is against a source in Pt, from the density at the nucleus by a straight line that is fitted to the measured shifts of 12 sites. It misses those by nearly a fifth of their range, so the shift isn't given as a value."]}, "run_times": {"this_property": ["r²SCAN single point with electric field gradients (12 atoms, 600 k-points): 50 s on 4 vCPUs (Intel Xeon).", "r²SCAN single point with electric field gradients on a coarser k-mesh as a check (12 atoms, 288 k-points): 33 s on 4 vCPUs (Intel Xeon).", "r²SCAN single point (12 atoms, 288 k-points): 14 s on 16 vCPUs (AMD EPYC).", "Together these used 9.3 vCPU-minutes."]}}